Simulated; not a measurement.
{"material": "amorphous SiO₂/largely crystalline HfO₂ with an oxide layer of 75% Lu and 25% Nb", "family": "dipole layers between amorphous silica and largely crystalline hafnia", "design": {"dopant": "Lu", "codopant": "Nb", "share": 25}, "added_cations_1e14_per_cm2": {"Lu": 5.44, "Nb": 1.81}, "method": "Learned potentials made this structure. NEP89 quenched the two films, and PET-MAD relaxed them, and then, with every mass set to 25 u, melted the middle of the stack at 5000 K, held it at 3200 K for 4.5 ps, cooled it to 1400 K in 9 ps and then to 100 K, and relaxed it. r²SCAN at 500 eV (PAW, Γ point, dipole correction) then relaxed it for up to 12 steps, towards 0.12 eV/Å. Atoms tagged 0 stayed where the potentials put them, and those tagged 2 moved as one body. The undoped stacks' and crystalline oxides' values were calculated beforehand in the DFT code, with the same PAW files. A threshold shift is the vacuum step of a blank, which is the same stack with a layer of HfO₂, less this stack's.", "check_against_measurements": "This method missed its check: for six elements, differences between mean shifts were 0.32 V off, where 0.25 was allowed and predicting no change gives 0.44. That supports a large change's direction, and not its size. The other quantities are unchecked. No measured shift was compared for Lu. No measured shift was compared for Nb.", "limits": "There is no silicon channel, gate metal or fixed charge, and the layer was put at the interface by hand. The potentials have no explicit long-range electrostatics. PET-MAD's energies favour large dipoles more than r²SCAN's do, so it probably exaggerates differences between layers. The slab's free faces can set its gap. The melt's height is fixed by an assumed volume for each oxide, which the added thickness mostly repeats.", "note": "This is one small glass. Its step scatters from glass to glass by 0.6 to 1.2 V, depending on the layer, so only the mean of many is a prediction. A state's shares are as the DFT code divides it among the atoms, and another division would give other shares.", "zero_of_the_shifts": "The blank only adds HfO₂ to HfO₂, which should shift nothing, yet its vacuum step lies 0.26 ± 0.05 V from that of the stack with no layer, for an unknown cause. So the zero of these shifts is unsure by about that much, and those from the blank were mostly more negative than the measured ones. This layer's mean shift is negative from the blank and positive from the stack with no layer, so the calculation doesn't show which way it moves a threshold.", "threshold_shift_of_all_cells_V": {"mean": -0.088, "standard_error": 0.078, "cells": 126, "mean_from_the_stack_with_no_layer": 0.186}, "r2SCAN": {"vacuum_step_hafnia_less_silica_eV": 1.007, "slab_gap_eV": 1.199, "highest_filled_state_shares": {"O": 0.93, "Si": 0.0, "Hf": 0.04, "Lu": 0.02, "Nb": 0.0}, "lowest_empty_state_shares": {"O": 0.45, "Si": 0.55, "Hf": 0.0, "Lu": 0.0, "Nb": 0.0}, "threshold_shift_V": -2.297, "largest_force_left_eV_per_angstrom": 0.072, "dopants": {"Lu": {"effective_coordination_number": 4.98, "oxygen_bond_angstrom": 2.182, "share_of_its_oxygens_on_Si": 0.44, "share_of_its_oxygens_on_Hf": 0.56}, "Nb": {"effective_coordination_number": 4.11, "oxygen_bond_angstrom": 1.886, "share_of_its_oxygens_on_Si": 0.5, "share_of_its_oxygens_on_Hf": 0.4}}, "Si_O_Si_bridges": 39, "oxygens_on_one_Si": 17, "O_O_bonds": 0}, "structure_from_the_learned_potentials": {"cell_angstrom": [10.5, 10.5, 29.0], "elements": "O O O Si O Si Si Si Si O O O Si O O Si O O Si O Si O O Si O Si O Si O Si O O O O O Si O O Si O Si O O O O O O Si O O O O O O O Si O Si Si Si Si O Si O O O O O Si O O O O Hf O Hf Hf O O O O O O O O O Hf Hf O O O Hf O Hf O O O O Hf O Hf O O O Hf O Hf Hf O O O O Hf Hf Hf O Hf Hf O Hf O O O Hf Hf Hf O O O Hf O Hf O O O O O O O O Hf O O O O O Lu Nb Lu O O O O O Lu O O O Nb O Lu Lu Lu O O O", "tags": "1010011110010111110000110000100011111101010100100001000111101011010101002212212212222111212111222221221121112122122111121111221212211121211112221111111111111111111111", "positions_angstrom": [[3.314, 5.357, 9.754], [8.64, 5.703, 7.418], [2.089, 9.788, 9.046], [5.654, 4.928, 6.608], [6.681, 10.021, 8.717], [5.452, 0.169, 8.07], [0.283, 1.609, 10.962], [1.741, 1.556, 14.641], [1.835, 4.919, 9.234], [6.353, 4.644, 8.054], [8.553, 8.902, 7.299], [3.108, 1.517, 13.724], [1.719, 0.686, 8.399], [9.37, 2.415, 11.017], [6.752, 6.771, 12.026], [10.458, 7.332, 13.464], [3.998, 2.825, 11.485], [3.5, 0.275, 11.353], [2.967, 1.622, 5.83], [2.766, 3.223, 5.519], [8.082, 9.222, 8.797], [2.188, 3.916, 7.888], [7.389, 8.044, 9.769], [3.103, 1.687, 12.11], [8.873, 7.211, 5.271], [7.969, 4.474, 8.265], [9.904, 9.843, 5.258], [2.728, 4.519, 6.472], [9.215, 4.52, 12.474], [0.227, 0.651, 5.8], [0.451, 7.987, 6.64], [4.494, 1.259, 5.336], [8.976, 1.552, 16.404], [9.348, 9.639, 9.701], [8.366, 4.474, 9.793], [3.248, 8.752, 8.712], [1.086, 1.592, 9.557], [9.077, 6.591, 14.075], [8.563, 2.838, 5.877], [2.067, 1.221, 16.213], [8.208, 5.837, 5.847], [10.469, 0.178, 11.63], [2.876, 1.287, 7.424], [5.613, 9.167, 11.68], [8.455, 3.114, 7.49], [5.592, 3.574, 5.742], [1.485, 2.154, 11.945], [9.53, 8.482, 6.086], [0.432, 0.506, 7.415], [6.58, 5.996, 5.8], [1.726, 0.815, 5.137], [3.926, 8.392, 10.085], [4.114, 5.325, 6.734], [0.811, 6.047, 8.426], [7.326, 1.817, 5.461], [6.926, 8.228, 11.379], [3.973, 5.513, 12.807], [4.017, 9.237, 11.502], [2.074, 5.758, 16.607], [1.43, 6.865, 7.174], [9.554, 9.396, 11.359], [1.761, 5.754, 6.023], [8.43, 3.766, 11.266], [1.0, 4.369, 10.485], [8.563, 4.352, 5.191], [0.794, 0.236, 14.421], [5.712, 1.647, 7.575], [4.33, 9.64, 7.767], [5.797, 2.002, 6.004], [8.062, 9.263, 11.962], [2.737, 7.598, 7.805], [9.898, 2.016, 5.496], [8.264, 3.07, 22.049], [9.738, 10.069, 23.434], [1.508, 10.22, 18.106], [9.74, 3.069, 23.434], [1.901, 8.319, 22.331], [2.577, 8.973, 16.111], [0.534, 4.817, 23.801], [3.014, 6.569, 22.046], [9.715, 4.933, 19.991], [5.735, 6.571, 21.852], [8.593, 1.32, 23.862], [3.342, 4.819, 23.86], [8.262, 6.572, 22.05], [6.857, 10.113, 18.088], [5.475, 2.947, 19.752], [9.568, 6.824, 16.211], [0.533, 8.32, 23.804], [3.129, 4.572, 16.685], [5.734, 10.069, 21.853], [5.448, 10.135, 19.637], [1.369, 2.944, 18.037], [0.396, 6.584, 19.703], [0.487, 3.068, 21.846], [5.782, 1.318, 23.809], [3.016, 3.069, 22.045], [8.593, 8.321, 23.863], [4.488, 3.068, 23.436], [0.621, 5.353, 16.039], [7.151, 1.32, 22.338], [3.34, 1.32, 23.859], [4.488, 8.319, 19.894], [4.46, 6.877, 17.683], [7.153, 4.82, 22.336], [9.29, 2.912, 18.662], [5.542, 6.568, 19.657], [0.433, 9.963, 19.788], [0.485, 10.068, 21.847], [6.76, 3.242, 18.069], [0.485, 6.57, 21.847], [8.594, 4.822, 23.861], [8.381, 8.666, 18.488], [7.149, 8.32, 22.339], [1.903, 4.817, 22.331], [4.402, 2.651, 17.822], [5.01, 4.549, 17.242], [2.867, 1.424, 18.285], [1.681, 4.881, 20.24], [4.485, 10.068, 23.437], [7.86, 7.926, 16.531], [4.105, 10.243, 18.122], [4.216, 1.369, 20.014], [8.223, 4.78, 18.576], [1.902, 1.319, 22.33], [9.738, 6.57, 23.433], [1.729, 8.31, 20.139], [5.782, 4.818, 23.806], [9.226, 0.069, 18.948], [4.486, 6.568, 23.436], [5.737, 3.068, 21.852], [7.973, 1.424, 18.035], [7.013, 8.204, 19.993], [6.855, 1.369, 20.11], [3.34, 8.319, 23.858], [1.675, 6.597, 17.973], [0.533, 1.32, 23.801], [1.456, 1.354, 20.151], [9.746, 8.314, 20.015], [8.779, 4.815, 16.552], [0.494, 3.303, 19.78], [3.013, 10.069, 22.046], [8.262, 10.07, 22.05], [5.781, 8.319, 23.811], [5.032, 7.698, 14.313], [10.299, 8.128, 12.036], [7.33, 5.407, 13.54], [1.013, 9.757, 16.109], [4.766, 4.66, 11.075], [3.079, 8.501, 12.567], [6.63, 5.982, 18.01], [10.222, 8.688, 17.169], [4.583, 4.772, 19.307], [6.894, 3.871, 11.825], [10.322, 3.225, 16.441], [9.281, 6.633, 18.292], [1.191, 6.309, 13.171], [0.258, 8.156, 14.833], [3.459, 7.013, 13.744], [5.991, 5.268, 15.433], [0.834, 4.319, 12.595], [3.03, 8.384, 18.301], [5.918, 7.27, 16.203], [2.736, 6.657, 15.409], [0.932, 2.964, 14.474], [6.936, 4.809, 20.266]]}, "structure_after_r2SCAN": {"cell_angstrom": [10.5, 10.5, 29.0], "elements": "O O O Si O Si Si Si Si O O O Si O O Si O O Si O Si O O Si O Si O Si O Si O O O O O Si O O Si O Si O O O O O O Si O O O O O O O Si O Si Si Si Si O Si O O O O O Si O O O O Hf O Hf Hf O O O O O O O O O Hf Hf O O O Hf O Hf O O O O Hf O Hf O O O Hf O Hf Hf O O O O Hf Hf Hf O Hf Hf O Hf O O O Hf Hf Hf O O O Hf O Hf O O O O O O O O Hf O O O O O Lu Nb Lu O O O O O Lu O O O Nb O Lu Lu Lu O O O", "tags": "1010011110010111110000110000100011111101010100100001000111101011010101002212212212222111212111222221221121112122122111121111221212211121211112221111111111111111111111", "positions_angstrom": [[3.389, 5.46, 9.668], [8.64, 5.703, 7.418], [2.099, 9.784, 9.036], [5.654, 4.928, 6.608], [6.681, 10.021, 8.717], [5.446, 0.173, 8.089], [0.445, 1.723, 10.962], [2.308, 1.848, 14.447], [1.914, 4.961, 9.206], [6.353, 4.644, 8.054], [8.553, 8.902, 7.299], [3.605, 1.783, 13.426], [1.719, 0.686, 8.399], [9.529, 2.512, 11.005], [6.906, 6.764, 11.949], [10.836, 7.574, 13.193], [4.22, 3.007, 11.094], [3.816, 0.453, 11.048], [2.967, 1.622, 5.83], [2.766, 3.223, 5.519], [8.082, 9.222, 8.797], [2.188, 3.916, 7.888], [7.498, 8.015, 9.738], [3.407, 1.868, 11.826], [8.873, 7.211, 5.271], [7.969, 4.474, 8.265], [9.904, 9.843, 5.258], [2.728, 4.519, 6.472], [9.524, 4.641, 12.402], [0.227, 0.651, 5.8], [0.451, 7.987, 6.64], [4.494, 1.259, 5.336], [9.362, 1.986, 16.077], [9.338, 9.783, 9.634], [8.389, 4.494, 9.78], [3.278, 8.772, 8.673], [1.142, 1.652, 9.507], [9.461, 6.87, 13.823], [8.563, 2.838, 5.877], [2.736, 1.478, 15.96], [8.208, 5.837, 5.847], [10.561, 0.298, 11.595], [2.876, 1.287, 7.424], [5.824, 9.244, 11.54], [8.455, 3.114, 7.49], [5.592, 3.574, 5.742], [1.754, 2.22, 11.825], [9.53, 8.482, 6.086], [0.432, 0.506, 7.415], [6.58, 5.996, 5.8], [1.726, 0.815, 5.137], [4.078, 8.47, 9.994], [4.114, 5.325, 6.734], [0.811, 6.047, 8.426], [7.326, 1.817, 5.461], [7.098, 8.234, 11.356], [4.161, 5.654, 12.632], [4.239, 9.402, 11.353], [2.504, 6.072, 16.432], [1.43, 6.865, 7.174], [9.697, 9.503, 11.247], [1.761, 5.754, 6.023], [8.631, 3.86, 11.291], [1.106, 4.369, 10.434], [8.563, 4.352, 5.191], [1.306, 0.578, 14.209], [5.712, 1.647, 7.575], [4.331, 9.66, 7.693], [5.797, 2.002, 6.004], [8.267, 9.217, 11.948], [2.737, 7.598, 7.805], [9.898, 2.016, 5.496], [8.854, 3.481, 21.766], [10.328, 10.48, 23.151], [2.015, 10.539, 17.826], [10.329, 3.48, 23.151], [2.49, 8.73, 22.048], [3.098, 9.235, 15.842], [1.123, 5.228, 23.519], [3.603, 6.98, 21.763], [10.252, 5.317, 19.687], [6.324, 6.982, 21.569], [9.182, 1.731, 23.58], [3.931, 5.23, 23.577], [8.852, 6.983, 21.767], [7.374, 10.513, 17.796], [5.99, 3.3, 19.51], [10.001, 7.188, 15.927], [1.123, 8.731, 23.522], [3.578, 4.915, 16.508], [6.323, 10.48, 21.57], [6.001, 10.495, 19.377], [1.855, 3.247, 17.733], [0.893, 6.977, 19.445], [1.077, 3.479, 21.563], [6.371, 1.73, 23.526], [3.605, 3.48, 21.763], [9.183, 8.732, 23.58], [5.077, 3.479, 23.153], [1.05, 5.669, 15.871], [7.74, 1.732, 22.055], [3.93, 1.731, 23.576], [5.028, 8.697, 19.653], [4.923, 7.212, 17.432], [7.742, 5.231, 22.053], [9.806, 3.325, 18.345], [6.091, 6.958, 19.425], [0.949, 10.363, 19.522], [1.074, 10.479, 21.564], [7.249, 3.644, 17.818], [1.075, 6.981, 21.564], [9.184, 5.233, 23.579], [8.896, 9.076, 18.182], [7.738, 8.732, 22.056], [2.492, 5.229, 22.048], [4.892, 3.033, 17.621], [5.465, 4.939, 17.057], [3.396, 1.764, 18.045], [2.221, 5.266, 19.937], [5.074, 10.48, 23.154], [8.317, 8.3, 16.232], [4.639, 10.599, 17.867], [4.767, 1.713, 19.777], [8.714, 5.185, 18.295], [2.491, 1.731, 22.047], [10.328, 6.981, 23.151], [2.253, 8.721, 19.876], [6.372, 5.23, 23.524], [9.771, 0.474, 18.614], [5.075, 6.979, 23.154], [6.326, 3.48, 21.569], [8.464, 1.826, 17.765], [7.554, 8.639, 19.71], [7.415, 1.769, 19.825], [3.93, 8.73, 23.575], [2.15, 6.989, 17.738], [1.122, 1.731, 23.519], [2.021, 1.742, 19.858], [10.266, 8.721, 19.701], [9.161, 5.201, 16.19], [1.042, 3.7, 19.491], [3.602, 10.481, 21.764], [8.851, 10.481, 21.767], [6.37, 8.73, 23.528], [5.389, 7.919, 14.034], [10.596, 8.249, 11.714], [7.727, 5.532, 13.554], [1.55, 10.05, 15.854], [5.028, 4.885, 10.941], [3.292, 8.777, 12.464], [7.123, 6.4, 17.739], [10.697, 9.053, 16.847], [5.13, 5.158, 19.126], [7.142, 3.966, 11.934], [10.751, 3.586, 16.208], [9.77, 7.014, 17.998], [1.542, 6.524, 12.92], [0.695, 8.459, 14.502], [3.793, 7.234, 13.543], [6.372, 5.623, 15.255], [1.173, 4.512, 12.526], [3.552, 8.752, 18.082], [6.349, 7.673, 15.956], [3.099, 6.942, 15.187], [1.5, 3.26, 14.326], [7.521, 5.263, 19.987]]}, "run_times": ["melt and quench of 2 cells with the learned potential PET-MAD, 64 runs (166 atoms): 3,004 to 6,030 s each on 4 vCPUs (AMD EPYC).", "r²SCAN relaxation, 127 runs (166 atoms): 113 to 1,209 s each on 16 vCPUs (AMD EPYC, Intel Xeon).", "HSE06 single point, 4 runs (166 atoms): 428 to 587 s each on 16 vCPUs (AMD EPYC)."]}